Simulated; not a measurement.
{"formula": "ErCoSi", "space_group": "Pnma", "property": "electric field gradients and quadrupole couplings", "method": {"name": "r²SCAN", "program": "our DFT code", "known_error": "In our tests on 74 crystals, none a known magnet or with a U, 83 quadrupole couplings lay typically 10% from the measured ones, but small ones can be far off, and in four salts with nearly degenerate d orbitals Fe's Mössbauer splittings were mostly 1.6 to 3 times too large."}, "notes": ["The gradients are for atoms at rest. Vzz is the tensor's principal value of largest size. A coupling is the size of eQVzz/h, for the isotope's tabulated quadrupole moment Q (Stone, IAEA, INDC(NDS)-0833, 2021).", "The gradients are those of the magnetic state, whose order, uneven filling of the orbitals or slight distortion can give a site a gradient or an asymmetry that the structure's symmetry forbids. Where it makes a site's atoms differ, the largest is given. An NQR line leaves out the hyperfine field of that order, which would split it.", "In our tests on five metals of lanthanides with 4f in the core, each relaxed in both codes, our DFT code's and VASP's gradients at atoms other than the lanthanide and Pt differed by up to a quarter, and small ones and their asymmetries by more.", "Any hyperfine field from the 4f moments of Er is left out.", "The remaining notes are on the crystal's structure and ground state.", "A real form can lie above another if it is made at high pressure or temperature. DFT can also misrank two forms, as r²SCAN puts rutile above anatase, and hcp Co above bcc.", "Er is calculated as trivalent, with its 4f electrons held in the core, so their moment and levels are left out. Its PAW file is pslibrary's, regenerated with an added f projector that was set by agreement with VASP.", "r²SCAN puts the magnetic metals Cr, Fe and Co too low in energy beside many of their compounds, so one that has been made can seem unstable, most of all where that element is among its competing phases.", "r²SCAN can give a metal moments that are too large, or that the real one lacks, and can choose the wrong order."], "caution": "Some of these results are doubtful; see the notes after them.", "structure": {"cell": {"a": 6.807, "b": 4.165, "c": 6.856}, "sites": [["Er", "4c", 0.019, 0.25, 0.1929], ["Co", "4c", 0.3473, 0.25, 0.9322], ["Si", "4c", 0.1957, 0.25, 0.6042]], "relaxed_in": "r²SCAN", "starting_structure": "a calculated one from the Materials Project"}, "values": {"sites": {"Er": {"Vzz_1e21_V_per_m2": null}, "Co": {"Vzz_1e21_V_per_m2": 4.87, "asymmetry": 0.93, "Vzz_axis": "at 18° to its shortest bond (to Si)", "isotope": "59Co", "quadrupole_coupling_size_MHz": 49.5, "highest_NQR_line_MHz": 9.61}, "Si": {"Vzz_1e21_V_per_m2": 1.49, "asymmetry": 0.54}}}, "ground_state": {"method": "r²SCAN", "program": "our DFT code", "energy_above_hull_meV_per_atom": 17, "magnetic_order_without_4f_moments": "antiferromagnetic"}, "notes_on_the_results": {"notes": ["In 10²¹ V/m², Vzz comes out as +9.91 (asymmetry 0.79) at Er. That isn't given as a value, since the 4f electrons are frozen as a round shell, which leaves out their own gradient.", "By Löwdin's projections, Co's d orbitals hold 7.91 electrons, and dxy + dx²−y² − (dxz + dyz)/2 − dz² is +0.12, with z along the axis of Vzz. These counts move charge from anions to cations, so they compare only between sites with like neighbours, and to about 0.03 electron. A positive imbalance makes Vzz more positive, but uneven p orbitals, which aren't counted, often outweigh it.", "At Si, a coarser mesh of k-points may change the gradient by up to a quarter, or by 0.04 × 10²¹ V/m² where it is small.", "Where the asymmetry is near 1, Vzz's sign and axis say little.", "The remaining notes are on the crystal's structure and ground state.", "The crystal lies 17 meV per atom above another structure of this formula, one built by analogy with a form of TbCoSi, in space group P4/nmm."]}, "run_times": {"this_property": ["Our DFT code, r²SCAN single point with electric field gradients, 2 runs (12 atoms, spin-polarised): 64 s (450 k-points) and 88 s (980 k-points) on 16 vCPUs (AMD EPYC).", "Our DFT code, r²SCAN single point (12 atoms, 450 k-points, spin-polarised): 47 s on 16 vCPUs (AMD EPYC).", "Together these used 53 vCPU-minutes."]}}